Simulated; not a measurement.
{"formula": "Hf4C3N", "space_group": "R-3m", "property": "optical response and colour of a metal", "method": {"name": "r²SCAN", "program": "dft", "known_error": "In our tests on 21 metals, its reflectance near 633 nm missed the measured one by 4 percentage points in the median, but by 19 to 28 in copper, TiN and AuAl₂, and in an earlier test by 38 in VN."}, "notes": ["The spectrum is that of independent particles, without local fields or spin–orbit coupling. The free electrons' damping isn't calculated, but taken as 0.1 eV. The transitions between bands are smeared by 0.1 eV, and their lifetimes, which would smooth peaks and dips, are left out.", "A reflectance is a flat surface's at normal incidence, and the colour is that of its mirror reflection in daylight. They and ε are means over polarisations. The film is free-standing and has that mean ε, and the sunlight is AM1.5G. The sphere is far smaller than the wavelength, and a value for a range is a mean over photon energy. The dip is the lowest clear local minimum from 390 to 750 nm, and its place is only rough.", "The lowest plasmon is taken as the first energy at which ε₁ rises through zero with an ε₂ under 2, or under 5 if that zero is sharp. The strongest peak of energy loss can lie far higher. Over 8 eV ε₁ often grazes zero, so the plasmon can be many eV wide, and another zero could have counted. Its energy hasn't been tested against measurement."], "structure": {"cell": {"a": 3.266, "c": 31.946}, "sites": [["Hf", "6c", 0, 0, 0.1238], ["Hf", "6c", 0, 0, 0.3745], ["C", "3a", 0, 0, 0], ["C", "6c", 0, 0, 0.2482], ["N", "3b", 0, 0, 0.5]], "relaxed_in": "r²SCAN", "starting_structure": "a calculated one from the Materials Project"}, "values": {"unscreened_plasma_energy_of_free_electrons_eV": 4.7, "least_unscreened_plasma_energy_over_polarisations_eV": 3.56, "polarisation_of_plasmon_and_onset": "across c", "lowest_plasmon_eV": 22.0, "interband_onset_eV": 0.34, "reflectance_percent": {"450 nm": 36, "550 nm": 31, "633 nm": 28, "650 nm": 29}, "permittivity_at_633_nm": {"ε1": 4.2, "ε2": 6.3}, "dip_in_reflectance": {"wavelength_nm": 610, "reflectance_percent": 27}, "interband_ε2": {"0.5 eV": 24, "0.75 eV": 22, "1 eV": 10, "1.25 eV": 6.8, "1.5 eV": 7.8, "2 eV": 5.8, "3 eV": 9.5, "5 eV": 8.2}, "colour_CIELAB": {"L*": 63, "a*": -4, "b*": -7, "C*": 8}, "sunlight_absorbed_by_an_opaque_piece_percent": 55, "daylight_through_a_10_nm_film_percent": 48, "width_of_hyperbolic_range_eV": 0.0, "absorption_of_a_small_sphere_in_water_um2_per_um3": {"400 to 700 nm": 13, "700 to 1350 nm": 13}, "mean_interband_ε2_from_800_to_2500_nm": 14}, "ground_state": {"method": "r²SCAN", "program": "dft", "energy_above_hull_meV_per_atom": 8, "magnetic_order": "none"}, "notes_on_the_results": {"notes": ["The free electrons' plasma energy is 4.70 eV (5.2 across c and 3.6 along c). The plasmon is given for light polarised across c, where the crystal conducts best. That polarisation's ε₁ first rises through zero at 1.36 eV, but with an ε₂ of 8.1 that is too damped to count as a plasmon. The lowest zero that is sharp, or has little loss, is the plasmon at 22.00 eV.", "Up to 8 eV, the mean ε₂ of the transitions between bands has local peaks of 28 at 0.6 eV and 10 at 2.7 eV. For light polarised across c, the ε₂ of the transitions between bands first reaches 1 at 0.34 eV. A clear window, in which it stays under 1 just above the plasmon, is looked for only where the plasmon lies under 5 eV.", "At 633 nm, depending on the polarisation, it reflects 26% across c and 30% along c, a contrast of 4 points.", "Between 0.5 and 5 eV, a small sphere of it in water absorbs with its most prominent peak at 1.20 eV, where its cross-section for each volume is 18 μm² per μm³ and ε is −3.8 + 5.8i for the polarisation that absorbs most. By 5 eV that cross-section has risen further, to 35. The sphere's plasmon needs ε₁ near −3.5 and a small ε₂.", "From 1.37 eV to 1.55 eV, ε₁ is negative for one polarisation and positive for another, and that is the widest of several such stretches. But to count as hyperbolic it has to be larger in size than ε₂ in both, and no such range is 0.05 eV wide. Within that stretch it comes nearest at 1.48 eV, where ε is 0.64 + 8.2i across c and −0.82 + 9.4i along c."]}, "run_times": {"this_property": ["r²SCAN single point with independent-particle optics (8 atoms, 675 k-points, 52 empty bands): 6.9 min on 4 vCPUs (AMD EPYC)."]}}